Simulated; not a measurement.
{"formula": "LaSb3O9", "space_group": "Cmcm", "property": "spin–orbit splittings at the band edges", "method": {"name": "r²SCAN with spin–orbit coupling", "program": "dft", "known_error": "In our tests on 11 semiconductors with no atom heavier than tellurium, r²SCAN's split-off energies were typically 5% under the measured ones (in Carrier and Wei, arXiv:cond-mat/0403409), while its gaps are usually too narrow, and its spin splittings have had only one test against measurement (Sakano et al., arXiv:1205.3005)."}, "notes": ["The bands, and so the gap, were made self-consistent with spin–orbit coupling, with no atom moved.", "The crystal has an inversion, which with time reversal keeps every level twofold, so no band's spins are split.", "The remaining notes are on the crystal's structure and ground state.", "The gap in r²SCAN is typically 20 to 30% too narrow, by our tests."], "values": {"r²SCAN_gap_without_the_coupling_eV": 2.45, "r²SCAN_gap_with_the_coupling_eV": 2.46, "valence_top_at": "Γ", "conduction_bottom_at": "Γ", "valence_spin_splitting_meV": 0, "valence_spin_splitting_coefficient_α_eV_Å": 0, "conduction_spin_splitting_meV": 0, "conduction_spin_splitting_coefficient_α_eV_Å": 0}, "structure": {"cell": {"a": 6.556, "b": 8.894, "c": 11.816}, "sites": [["La", "4c", 0, 0.2551, 0.25], ["Sb", "4a", 0, 0, 0], ["Sb", "8f", 0, 0.3783, 0.5917], ["O", "4c", 0, 0.5607, 0.25], ["O", "8f", 0, 0.1638, 0.6151], ["O", "8f", 0, 0.3961, 0.074], ["O", "16h", 0.196, 0.112, 0.0984]], "relaxed_in": "r²SCAN", "starting_structure": "a measured one from the Crystallography Open Database"}, "ground_state": {"method": "r²SCAN", "program": "dft", "energy_above_hull_meV_per_atom": 0, "magnetic_order": "none"}, "notes_on_the_results": {"notes": ["Without the coupling, neither edge is a threefold level that lies clear of the other bands, so no split-off energy is given.", "The remaining notes are on the crystal's structure and ground state.", "The crystal's relaxation began in space group P2_1/m with 26 atoms in the primitive cell, and ended within 0.03 Å of the higher symmetry of space group Cmcm."]}, "run_times": {"this_property": ["r²SCAN+SOC single point with band energies (26 atoms, 24 k-points, with a search for the band edges over many further k-points): 4.9 min on 16 vCPUs (AMD EPYC)."]}}